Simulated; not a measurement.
{"series": "TaF* + H* → Ta* + HF*, on the clean faces of conductors", "what_changes": "the face", "about": "These values are gathered from the members' own records, and the series may have further members that aren't given here. A pair of members is compared in the methods that have both. The methods disagree on it if two put it in opposite orders, each by more than any stated margin, and it's otherwise too close to tell if one is within that margin. Signs are counted likewise. A percentage is null where the mean size is within the margin. Agreement between methods doesn't show that they're right.", "quantities": [{"quantity": "the reaction's energy, in eV", "methods_and_checks": ["Plane-wave PAW DFT. rev-vdW-DF2 made the structures and vibrations, from starts that learned potentials proposed, and r²SCAN+rVV10, optB88-vdW and RPBE are single points on those structures. optB88-vdW is close kin to rev-vdW-DF2, so their agreement shows little, and RPBE has no dispersion, so it binds large fragments too weakly. A star marks what is adsorbed. Each fragment is alone in its cell on a clean face, where a film that grows is crowded and rough. Energies are electronic, with no zero-point energy unless they say so. Against 9 binding energies of H, O and small molecules on Ru, Rh and Ir, derived from measurements, the mean absolute error was 0.33 eV (29% of the mean size) in rev-vdW-DF2, 0.49 (43%) in r²SCAN+rVV10, 0.33 (29%) in optB88-vdW and 0.29 (25%) in RPBE. In rev-vdW-DF2, all of them were too strong. RPBE's error is mostly that of NH₃ and two alkanes, which it binds too weakly or not at all. In rev-vdW-DF2, 7 differences between them of over 0.2 eV (0.61 on average) were 25% off, and 100% had the right sign. So rev-vdW-DF2 missed our pass mark (0.2 eV and 25%, with differences under 50% off and 85% right in sign). Trends between faces are barely tested. No measured case had a halogen, a precursor or a large ligand, or was on Mo or a compound. In all 26 whole reactions that were checked against tabulated enthalpies (of metal halides, carbonyls and RuO₄), all four methods put the way from the gaseous precursor to the film too far uphill, by a mean 1.6 to 1.9 eV a molecule (47% to 57% of the mean size). Their spread doesn't show this error, and how it's shared among the steps is unknown."], "members": [{"member": "Al₃Ta(110)", "rev-vdW-DF2": 1.97, "r²SCAN+rVV10": 2.26, "optB88-vdW": 2.05, "RPBE": 1.95}, {"member": "TaSi₂(10-12)", "rev-vdW-DF2": 2.67, "r²SCAN+rVV10": 2.93, "optB88-vdW": 2.69, "RPBE": 2.54}], "agreement": {"margin": 0.05, "all methods but RPBE": {"on_each_member's_sign": {"agree": 2, "disagree": 0}, "on_each_pair's_order": {"agree": 1, "disagree": 0}}, "all methods": {"on_each_member's_sign": {"agree": 2, "disagree": 0}, "on_each_pair's_order": {"agree": 1, "disagree": 0}}, "r²SCAN+rVV10 against rev-vdW-DF2": {"on_each_member's_sign": {"agree": 2, "disagree": 0}, "on_each_pair's_order": {"agree": 1, "disagree": 0}, "mean_difference": 0.275, "mean_absolute_difference_as_percent_of_the_mean_size": 11.9, "mean_absolute_difference_in_changes_between_members_as_percent_of_their_mean_size": 4.3}, "optB88-vdW against rev-vdW-DF2": {"on_each_member's_sign": {"agree": 2, "disagree": 0}, "on_each_pair's_order": {"agree": 1, "disagree": 0}, "mean_difference": 0.05, "mean_absolute_difference_as_percent_of_the_mean_size": 2.2, "mean_absolute_difference_in_changes_between_members_as_percent_of_their_mean_size": 8.6}, "RPBE against rev-vdW-DF2": {"on_each_member's_sign": {"agree": 2, "disagree": 0}, "on_each_pair's_order": {"agree": 1, "disagree": 0}, "mean_difference": -0.075, "mean_absolute_difference_as_percent_of_the_mean_size": 3.2, "mean_absolute_difference_in_changes_between_members_as_percent_of_their_mean_size": 15.7}}}, {"quantity": "the barrier, as the rise from the reactants to the highest of them, the top and the products, in eV", "methods_and_checks": ["Plane-wave PAW DFT. rev-vdW-DF2 made the structures and vibrations, from starts that learned potentials proposed, and r²SCAN+rVV10, optB88-vdW and RPBE are single points on those structures. optB88-vdW is close kin to rev-vdW-DF2, so their agreement shows little, and RPBE has no dispersion, so it binds large fragments too weakly. A star marks what is adsorbed. Each fragment is alone in its cell on a clean face, where a film that grows is crowded and rough. Energies are electronic, with no zero-point energy unless they say so. Against 15 barriers of small molecules on Ru, Rh, Ir and NiAl, derived from measurements (three are those of functionals that match molecular beams, one of them RPBE), the mean absolute error was 0.41 eV (46% of the mean size) in rev-vdW-DF2, 0.50 (55%) in r²SCAN+rVV10, 0.35 (39%) in optB88-vdW and 0.16 (18%) in RPBE. On average rev-vdW-DF2 put the 7 from the gas 0.56 eV (77%) too low, the 5 splittings on the surface 0.29 eV (31%) too low and the 3 recombinations 0.28 eV (22%) too high. In rev-vdW-DF2, 29 differences between them of over 0.2 eV (0.87 on average) were 58% off, and 86% had the right sign. So rev-vdW-DF2 missed our pass mark (0.2 eV and 25%, with differences under 50% off and 85% right in sign). RPBE met it. Trends between faces are barely tested. No measured case had a halogen, a precursor or a large ligand, or was on Mo or a silicide. In all 26 whole reactions that were checked against tabulated enthalpies (of metal halides, carbonyls and RuO₄), all four methods put the way from the gaseous precursor to the film too far uphill, by a mean 1.6 to 1.9 eV a molecule (47% to 57% of the mean size). Their spread doesn't show this error, and how it's shared among the steps is unknown."], "members": [{"member": "Al₃Ta(110)", "rev-vdW-DF2": 2.01, "r²SCAN+rVV10": 2.27, "optB88-vdW": 2.09, "RPBE": 2.01}, {"member": "TaSi₂(10-12)", "note": "On the lowest proposed path DFT couldn't converge this step's saddle, so the barrier is only an estimate, which may be too high or too low.", "rev-vdW-DF2": 2.67, "r²SCAN+rVV10": 2.93, "optB88-vdW": 2.69, "RPBE": 2.54}, {"member": "ε-TaN(10-11)", "note": "No minimum was found for HF on this face, so the barrier leaves out the products. With HF as a gas they lie 3.98 eV above the reactants in rev-vdW-DF2, and 0.44 eV above this top, so freeing it takes at least that much more.", "rev-vdW-DF2": 3.54, "r²SCAN+rVV10": 3.79, "optB88-vdW": 3.6, "RPBE": 3.45}], "agreement": {"margin": 0.05, "all methods but RPBE": {"on_each_member's_sign": {"agree": 3, "disagree": 0}, "on_each_pair's_order": {"agree": 3, "disagree": 0}}, "all methods": {"on_each_member's_sign": {"agree": 3, "disagree": 0}, "on_each_pair's_order": {"agree": 3, "disagree": 0}}, "r²SCAN+rVV10 against rev-vdW-DF2": {"on_each_member's_sign": {"agree": 3, "disagree": 0}, "on_each_pair's_order": {"agree": 3, "disagree": 0}, "mean_difference": 0.257, "mean_absolute_difference_as_percent_of_the_mean_size": 9.4, "mean_absolute_difference_in_changes_between_members_as_percent_of_their_mean_size": 0.7}, "optB88-vdW against rev-vdW-DF2": {"on_each_member's_sign": {"agree": 3, "disagree": 0}, "on_each_pair's_order": {"agree": 3, "disagree": 0}, "mean_difference": 0.0533, "mean_absolute_difference_as_percent_of_the_mean_size": 1.9, "mean_absolute_difference_in_changes_between_members_as_percent_of_their_mean_size": 3.9}, "RPBE against rev-vdW-DF2": {"on_each_member's_sign": {"agree": 3, "disagree": 0}, "on_each_pair's_order": {"agree": 3, "disagree": 0}, "mean_difference": -0.0733, "mean_absolute_difference_as_percent_of_the_mean_size": 2.7, "mean_absolute_difference_in_changes_between_members_as_percent_of_their_mean_size": 8.5}}}]}